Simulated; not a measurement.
{"formula": "LiSi2N3", "space_group": "Cmc2_1", "property": "point defect", "of": {"defect": "Si vacancy"}, "method": {"name": "HSE06 supercell at one k-point, with the atoms held where r²SCAN left them after a search in PBEsol, and corrected for its size", "program": "VASP 6.6.1, with our DFT code for the band gap and the permittivities, and pydefect 0.10.1 for the correction", "known_error": "This sort of defect wasn't checked systematically, but donors' levels deeper than 0.1 eV were 0.3 eV from measured ones on average, and anion vacancies' 0.5 eV; it binds localised holes less deeply than our study in r²SCAN, by up to 2 eV in the widest gaps."}, "notes": ["Charges from +4 to −4 were calculated, in a supercell of 96 atoms whose images lie 10.6 Å apart. There, at one mean-value k-point, away from Γ, VASP relaxed 77 defect structures with PBEsol, and then, with r²SCAN, the best at each charge that the defect held. A relaxation stops, often at its first step in the second functional, once it is predicted to gain under 4 meV more in the first or 8 meV in the second, and that gain is counted. One that runs out of steps may have up to 50 meV left. The size correction (after Kumagai and Oba) uses a static permittivity of 7.7 to 9.5 by axis.", "At a charge of −2 or above, the vacancy's holes can bond the anions around it in many ways. So further starting structures brought those anions together, or moved one towards the empty site. The most promising new structures, if any, were also relaxed in r²SCAN, and count where it finds them clearly lower. A still lower one isn't ruled out.", "The remaining notes are on the crystal's structure and ground state.", "The gap in r²SCAN is typically 20 to 30% too narrow, by our tests."], "caution": "Some of these results are doubtful; see the notes after them.", "values": {"host_band_gap_eV": 6.51, "stable_charges": null, "transition_levels": [{"charges": "+1/-3", "above_valence_band_eV": null, "below_conduction_band_eV": null}, {"charges": "-3/-4", "above_valence_band_eV": 3.66, "below_conduction_band_eV": 2.85}]}, "structure": {"cell": {"a": 9.206, "b": 5.286, "c": 4.778}, "sites": [["Li", "4a", 0, 0.159, 0], ["Si", "8b", 0.1658, 0.3366, 0.4875], ["N", "4a", 0, 0.2255, 0.5666], ["N", "8b", 0.1981, 0.3606, 0.126]], "relaxed_in": "r²SCAN", "starting_structure": "a calculated one from the Materials Project"}, "ground_state": {"method": "r²SCAN", "program": "our DFT code", "energy_above_hull_meV_per_atom": 0, "magnetic_order": "none"}, "notes_on_the_results": {"notes": ["VASP then ran HSE06 on five of the defect's structures and on the perfect cell, with the atoms held. Those are the states that were stable in r²SCAN or might become so, and the hybrid hasn't tested any other charge. The valence-band top is the perfect cell's highest level, moved by r²SCAN's step from its k-point to the true top, and the gap of 6.5 eV is HSE06's by our DFT code.", "The study in r²SCAN has these doubts. The closed shell at a charge of 0 came out unstable beside a stable open one, from whose structure it wasn't started. So a lower form or spin of it may have been missed, and its energy and levels aren't settled. With the Fermi level at the conduction-band bottom, Li on Si's site and a distant vacancy of Li together cost 1.9 eV less, so there this vacancy may turn into such a pair. By this method a hole also traps itself in the perfect crystal, by 0.36 eV, so no more than the rest of its depth binds it to the defect. Whether a charge more positive than −2 is stable isn't known, since that turns on an energy that this method can't give. The hybrid ran only on its structures, so a level beside a charge of 0 isn't settled here either.", "As the Fermi level rises through the gap, the defect's charge seems to go from +1 to −3, then −4. (+1/−3) isn't settled: at a charge of −1, a further hole may well be held like the one before it, but this method can't show by how much. The charge of +1 may not be stable at all, since the state at a charge of −2 may lie lower. (−3/−4) lies 3.66 eV above the valence-band top and 2.85 eV below the conduction-band bottom.", "Counting from the valence-band top, the study from r²SCAN's energies, in the same gap, has (+1/−3) unsettled at 2.01 eV; (−3/−4) at 4.07 eV. That study's energy at a charge of −3 isn't plain r²SCAN's, whose self-interaction tends to spread a carrier. The trapped hole's energy is taken from its orbital, as calculated in the same structure without that carrier. Not all of that study's levels are settled.", "At a charge of −4, one Li atom nearby moves 2.9 Å, into the empty site, and then has 4 N at 1.87 to 1.98 Å. At a charge of −3, with one unpaired electron and 77% of the atoms' spin on one N, one Li atom nearby moves 2.9 Å, into the empty site, and then has 4 N at 1.89 to 1.96 Å. At a charge of +1, with one unpaired electron and 47% of the atoms' spin on one Si, one N atom nearby moves 1.9 Å, into the empty site, and then has 3 N at 1.50 to 1.59 Å.", "With self-interaction taken out, the study in r²SCAN traps a hole 4.07 eV from the valence-band top, at a charge of −3. Methods can differ by half an eV or more on such a carrier, even on one structure.", "These further numbers aren't settled. By HSE06's own states, at +1, 0, −3 and −4, (+1/−3) lies 2.10 eV above the valence-band top.", "At a charge of −4 and −3 it has in effect become Li on Si's site beside a vacancy of Li. At a charge of +1 it has in effect become N on Si's site beside a vacancy of N. No barrier to that change was calculated, so a plain vacancy may persist, with other levels. Only the nearest neighbours are listed, so longer bonds may be left out.", "HSE06 often makes so wide a gap too narrow, by a few tenths of an eV or, in the widest, by over 2 eV, so levels may lie further from one edge or both than is given, and one just inside the true gap may be missed."]}, "run_times": {"this_property": ["Our DFT code, r²SCAN single point (12 atoms, 96 k-points): 4 s on 4 vCPUs (Intel Xeon 6975P-C).", "Our DFT code, HSE06 single point with band energies (12 atoms, 48 k-points, bands at 6 k-points): 32 s on 16 vCPUs (AMD EPYC).", "Our DFT code, r²SCAN single point with band energies (12 atoms, 216 k-points, bands at 4 k-points): 13 s on 4 vCPUs (Intel Xeon).", "Our DFT code, r²SCAN DFPT Γ-point phonons, permittivity and Born charges with their ground state (12 atoms, 96 k-points, further k-points of its own for the field's response): 46 s on 4 vCPUs (Intel Xeon 6975P-C).", "pydefect, finite-size charge corrections, 78 runs: 2 to 4 s each on 4 vCPUs, summing to 2.8 min.", "Its runs, timed or not, include those on the perfect crystal, and the semilocal search for the defect's structures."]}}